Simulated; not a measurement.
{"formula": "MgHf2Al3", "space_group": "P6_3/mmc", "property": "optical response and colour of a metal", "method": {"name": "r²SCAN", "program": "dft", "known_error": "In our tests on 21 metals, its reflectance near 633 nm missed the measured one by 4 percentage points in the median, but by 19 to 28 in copper, TiN and AuAl₂, and in an earlier test by 38 in VN."}, "notes": ["The spectrum is that of independent particles, without local fields or spin–orbit coupling. The free electrons' damping isn't calculated, but taken as 0.1 eV. The transitions between bands are smeared by 0.1 eV, and their lifetimes, which would smooth peaks and dips, are left out.", "A reflectance is a flat surface's at normal incidence, and the colour is that of its mirror reflection in daylight. They and ε are means over polarisations. The film is free-standing and has that mean ε, and the sunlight is AM1.5G. The sphere is far smaller than the wavelength, and a value for a range is a mean over photon energy.", "These are the figures of the magnetic order that is given, and can change much with that order. The plasma energy and colour can be far off if the moments are false.", "The lowest plasmon is taken as the first energy at which ε₁ rises through zero with an ε₂ under 2, or under 5 if that zero is sharp. The strongest peak of energy loss can lie far higher. Over 8 eV ε₁ often grazes zero, so the plasmon can be many eV wide, and another zero could have counted. Its energy hasn't been tested against measurement."], "caution": "The crystal's structure or ground state is in some doubt; see the notes after the results.", "values": {"unscreened_plasma_energy_of_free_electrons_eV": 3.04, "polarisation_of_plasmon_and_onset": "none, as they are those of the mean ε", "lowest_plasmon_eV": 15.46, "interband_onset_eV": null, "reflectance_percent": {"450 nm": 54, "550 nm": 56, "633 nm": 57, "650 nm": 57}, "permittivity_at_633_nm": {"ε1": 3.9, "ε2": 28}, "interband_ε2": {"0.5 eV": 54, "0.75 eV": 36, "1 eV": 29, "1.25 eV": 29, "1.5 eV": 29, "2 eV": 27, "3 eV": 17, "5 eV": 10}, "colour_CIELAB": {"L*": 80, "a*": -1, "b*": 2, "C*": 2}, "sunlight_absorbed_by_an_opaque_piece_percent": 43, "daylight_through_a_10_nm_film_percent": 17, "width_of_hyperbolic_range_eV": 0.0, "absorption_of_a_small_sphere_in_water_um2_per_um3": {"400 to 700 nm": 12, "700 to 1350 nm": 4.1}, "mean_interband_ε2_from_800_to_2500_nm": 34}, "structure": {"cell": {"a": 5.358, "c": 8.667}, "sites": [["Mg", "2a", 0, 0, 0], ["Hf", "4f", "1/3", "2/3", 0.0652], ["Al", "6h", 0.8271, 0.6542, 0.25]], "relaxed_in": "r²SCAN", "starting_structure": "a calculated one from the Alexandria database"}, "ground_state": {"method": "r²SCAN", "program": "dft", "energy_above_hull_meV_per_atom": 67, "magnetic_order": "ferromagnetic", "kind_of_order_is_decided_in_this_method": false}, "notes_on_the_results": {"notes": ["The free electrons' plasma energy is 3.04 eV (3.0 across c and 3.1 along c). The mean ε₁ first rises through zero at 0.74 eV, but with an ε₂ of 38 that is too damped to count as a plasmon. The lowest zero that is sharp, or has little loss, is the plasmon at 15.46 eV.", "The mean ε₂ of the transitions between bands is already over 1 at 0.3 eV, the lowest energy that is looked at, so no onset is given. A clear window, in which it stays under 1 just above the plasmon, is looked for only where the plasmon lies under 5 eV.", "The absorption of a small sphere of it in water has no strong, clear peak between 0.5 and 5 eV, but rises to 51 μm² per μm³ by 5 eV. The sphere's plasmon needs ε₁ near −3.5 and a small ε₂.", "From 2.97 eV to 3.78 eV, ε₁ is negative for one polarisation and positive for another, and that is the widest of several such stretches. But to count as hyperbolic it has to be larger in size than ε₂ in both, and no such range is 0.05 eV wide. Within that stretch it comes nearest at 3.22 eV, where ε is −2.9 + 15i across c and 2.4 + 13i along c.", "The remaining notes are on the crystal's structure and ground state.", "The magnetic order is undecided, since the lowest states are too close to rank with confidence. DFT often gives a metal weak moments that the real one lacks, so this one's may not be real."]}, "run_times": {"this_property": ["r²SCAN single point with independent-particle optics (12 atoms, 486 k-points, 156 bands, k·p interpolation between the k-points, spin-polarised): 67 s on 16 vCPUs (AMD EPYC)."]}}